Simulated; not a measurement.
{"formula": "In3GaP4", "space_group": "P-43m", "property": "point defect", "of": {"defect": "Sn on In's site"}, "method": {"name": "HSE06 supercell at one k-point, with the atoms held where r²SCAN left them after a search in PBEsol, and corrected for its size", "program": "VASP 6.6.1, with our DFT code for the band gap and the permittivities, and pydefect 0.10.1 for the correction", "known_error": "Twenty donors' levels were 0.13 eV from measured ones on average, but the eight deeper than 0.1 eV were 0.3 off and the worst 1.2."}, "notes": ["Charges from +1 to −1 were calculated, in a supercell of 48 atoms whose images lie 10.0 Å apart. There, at one mean-value k-point, away from Γ, VASP relaxed eight defect structures with PBEsol, and then, with r²SCAN, the best at each charge that the defect held. A relaxation stops, often at its first step in the second functional, once it is predicted to gain under 4 meV more in the first or 8 meV in the second, and that gain is counted. One that runs out of steps may have up to 50 meV left. The size correction (after Kumagai and Oba) uses a static permittivity of 12.5.", "A DX centre isn't ruled out, since the search has missed that deep state of charge −1 in other such donors. Only the nearest neighbours are listed, so longer bonds may be left out.", "A shallow level's depth isn't the hybrid's own, since the model takes its mass and permittivity from the study in r²SCAN.", "The remaining notes are on the crystal's structure and ground state.", "The gap in r²SCAN is typically 20 to 30% too narrow, by our tests."], "values": {"host_band_gap_eV": 1.57, "stable_charges": [1, 0], "transition_levels": [{"charges": "+1/0", "above_valence_band_eV": 1.57, "below_conduction_band_eV": 0.0, "kind": "shallow donor"}]}, "structure": {"cell": {"a": 5.792}, "sites": [["In", "3c", 0, 0.5, 0.5], ["Ga", "1a", 0, 0, 0], ["P", "4e", 0.2388, 0.2388, 0.2388]], "relaxed_in": "r²SCAN", "starting_structure": "a calculated one from the Alexandria database"}, "ground_state": {"method": "r²SCAN", "program": "our DFT code", "energy_above_hull_meV_per_atom": 19, "magnetic_order": "none"}, "notes_on_the_results": {"notes": ["VASP then ran HSE06 on two of the defect's structures and on the perfect cell, with the atoms held. Those are the states that were stable in r²SCAN or might become so, and the hybrid hasn't tested any other charge. The valence-band top is the perfect cell's highest level, moved by r²SCAN's step from its k-point to the true top, and the gap of 1.6 eV is HSE06's by our DFT code.", "As the Fermi level rises through the gap, the defect's charge goes from +1 to 0. (+1/0) is shallow: no deeper state of its electron was found, and a hydrogen-like model with a calculated band mass of 0.11 free-electron masses binds it by under 0.01 eV. No negative state was found to be stable in the gap.", "Counting from the valence-band top, the study from r²SCAN's energies, in the same gap, has (+1/0) shallow, under 0.01 eV from the conduction-band bottom by a hydrogen-like model.", "At a charge of +1, it has 4 P at 2.52 Å, where In had 4 P at 2.55 Å."]}, "run_times": {"this_property": ["Our DFT code, r²SCAN single point (8 atoms, 54 k-points): 4 s on 4 vCPUs (Intel Xeon 6975P-C).", "Our DFT code, HSE06 single point with band energies (8 atoms, 5×5×5 k-mesh, bands at 2 k-points): 37 s on 16 vCPUs (AMD EPYC).", "Our DFT code, r²SCAN single point with band energies (8 atoms, 5×5×5 k-mesh, bands at 4 k-points): 7 s on 4 vCPUs (AMD EPYC).", "Our DFT code, r²SCAN DFPT Γ-point phonons, permittivity and Born charges with their ground state (8 atoms, 108 k-points, 500-point k-mesh for the density and further k-points of its own for the field's response): 28 s on 16 vCPUs (AMD EPYC).", "pydefect, finite-size charge corrections, 8 runs: 2 s each on 4 vCPUs (AMD EPYC), summing to 16 s.", "Its runs, timed or not, include those on the perfect crystal, and the semilocal search for the defect's structures."]}}